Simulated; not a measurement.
{"formula": "Cs2PuI2Br4", "space_group": "C2/m", "property": "magnetic ordering temperature, exchange couplings and magnons", "method": {"name": "r²SCAN+U (U = 1 eV on Pu) fit to collinear orders' energies, with a classical Monte Carlo", "program": "The DFT code and UppASD 6.0.2", "known_error": "Our tests had too few crystals with such spins to give its error."}, "notes": ["The couplings are from the energies of collinear orders, with the relaxed crystal held. 12 runs were made, in cells of up to 36 atoms. The k-meshes have 8 to 15 points.", "The Curie–Weiss temperature is much rougher than an ordering temperature, and can have the wrong sign where couplings compete.", "With the same couplings, quantum spins S would have mean-field and Curie–Weiss temperatures (S + 1)/S times as large as these classical ones.", "With a U the couplings and magnons may still be too strong. Classical spins order too low, which can hide that in the temperature.", "The remaining notes are on the crystal's structure and ground state.", "An order of f orbitals can distort a crystal far more here than it really does.", "r²SCAN+U can choose the wrong magnetic order, or give one to a crystal that really has none."], "caution": "Some of these results are doubtful; see the notes after them.", "values": {"neel_temperature_K": null}, "structure": {"cell": {"a": 13.942, "b": 8.097, "c": 8.16, "beta": 124.23}, "sites": [["Cs", "4i", 0.2456, 0, 0.732], ["Pu", "2a", 0, 0, 0], ["I", "4i", 0.2606, 0, 0.2395], ["Br", "8j", 0.0128, 0.2377, 0.2542]], "relaxed_in": "r²SCAN+U (U = 1 eV on Pu)", "starting_structure": "a calculated one from the Alexandria database"}, "ground_state": {"method": "r²SCAN+U", "program": "dft", "energy_above_hull_meV_per_atom": 31, "magnetic_order": "antiferromagnetic"}, "notes_on_the_results": {"notes": ["Because of the f moments of Pu, none of the figures below is given as a value.", "They are fitted to E = −Σ J e·e over pairs of unit vectors, so a positive J favours parallel spins. There are 4 couplings, out to 8.2 Å, which take in those of longer bonds. The fit misses the energies by 0.01 meV per spin, where those energies span 3.8 meV per spin. The spins are Pu 4.0 μB, by the orders' net moments. Spin–orbit coupling is left out, and the functional describes the f moments of Pu badly, so what follows may be far from the truth.", "The chief couplings in meV, each with the first atom's number of such neighbours and how their spins lie: Pu–Pu −0.76 (4 at 8.06 Å, opposed), −0.08 (2 at 8.10 Å, parallel), +0.06 (2 at 8.16 Å, opposed), +0.18 (4 at 8.22 Å, parallel).", "All of one atom's couplings add up to: Pu +3.51 meV. In such a sum each counts as positive where it favours this order. In the model, parallel spins lie 2.9 meV per spin above this order, with the structure held.", "In the model this order is stable against every small turn, so no spiral, canting or other order lies lower.", "In a classical Monte Carlo (UppASD) it orders at 9.4 K, against 14 K in mean field. The order's stiffness depends on distant couplings, which stand in for all longer ones, so the Monte Carlo's figure is rough. The Curie–Weiss temperature is −9.1 K for these classical spins.", "Magnons, by UppASD's linear spin-wave theory without anisotropy: their band is 2.2 meV wide, and long waves travel at 1.6 km/s in the fastest direction and 0.66 in the slowest. But the long waves depend too much on distant couplings for that to be given as a value.", "The remaining notes are on the crystal's structure and ground state.", "The crystal's relaxation began in space group I4/mmm with 9 atoms in the primitive cell, and didn't keep that symmetry.", "The ground state's moments on plutonium are the spins alone, without the orbital moments that spin–orbit coupling brings. The real moments on plutonium, and their order, may be quite different, or they may vanish."]}, "run_times": {"this_property": ["r²SCAN+U single point, 2 runs (18 atoms, 15 k-points, spin-polarised): 73 s to 1.9 min each on 4 vCPUs (Intel Xeon).", "r²SCAN+U single point, 10 runs (36 atoms, spin-polarised): from 56 s (9 k-points) to 2.3 min (12 k-points) on 16 vCPUs, summing to 16 min.", "UppASD, classical Heisenberg Monte Carlo temperature scan with the model's ground state and spin waves (2 spins and 12 couplings per cell, supercells of some thousands of spins): 16 s on 16 vCPUs (AMD EPYC).", "Together these used 4.5 vCPU-hours."]}}